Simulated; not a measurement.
{"formula": "Ba2RhAuGe", "space_group": "P4/nmm", "property": "band gap", "method": {"name": "HSE06, without phonons or spin–orbit coupling", "program": "dft", "known_error": "In our tests HSE06 closed several narrow gaps, of up to 0.3 eV, and an optical one of 0.75 eV. A zero can also be false where the real crystal has a lower symmetry."}, "structure": {"origin_choice": 2, "cell": {"a": 4.404, "c": 16.1}, "sites": [["Ba", "2c", 0.25, 0.25, 0.1681], ["Ba", "2c", 0.25, 0.25, 0.5937], ["Rh", "2a", 0.75, 0.25, 0], ["Au", "2c", 0.25, 0.25, 0.3812], ["Ge", "2c", 0.25, 0.25, 0.9265]], "relaxed_in": "r²SCAN", "starting_structure": "a calculated one from the Alexandria database"}, "values": {"band_gap_eV": 0.0, "band_gap_with_spin_orbit_eV": null}, "ground_state": {"method": "r²SCAN", "program": "dft", "energy_above_hull_meV_per_atom": 64, "band_gap_eV": 0.0, "band_gap_with_spin_orbit_eV": 0.0, "magnetic_order": "none"}, "notes_on_the_results": {"notes": ["HSE06 with spin–orbit coupling wasn't run, since so plain a metal would have no gap with it either."]}, "run_times": {"this_property": ["HSE06 single point with band energies (10 atoms, 50 k-points, bands at 11 k-points): 29 s on 16 vCPUs (Intel Xeon)."]}}